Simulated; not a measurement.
{"material": "amorphous Ti₀.₇Si₀.₃O₁.₄₅N₀.₃₆ on Si", "family": "amorphous insulators on silicon, germanium and other cubic channels", "design": {"channel": "Si", "host": "Ti", "guest": "Si", "share": 0.3, "nitrogen": 0.2}, "what": "one cell of amorphous Ti₀.₇Si₀.₃O₁.₄₅N₀.₃₆", "formula": "Ti28N14O59Si12", "method": "Quenched from the melt with the learned potential PET-MAD, which also gave the vibrations, and relaxed with its cell in r²SCAN (our DFT code). The gap with vibrations is from one snapshot, so its difference from the gap at rest is noisy. A gap is at Γ. It passes over one filled level for every 20 anions, and up to as many empty ones that are spread over fewer than ten atoms. The number of empty levels that are passed over is 0 in r²SCAN, 0 in HSE06, and in dielectric-dependent PBE0 0 at rest and 4 in the snapshot. So those four gaps may not all end on the same level. With no empty level passed over in each, and the same filled ones, the gaps would be 2.51, 3.51, 4.02 and 3.91 eV. Our DFT code is version 0.2.0, and VASP is version 6.6.1, in our patched build r10. PET-MAD gives forces in two ways, as the gradient of its energy and by a quicker direct prediction, which needn't agree with it. This cell was quenched with the gradient, and the glasses in the method's own check against measurements with the direct forces. The optical permittivity is from r²SCAN in VASP.", "check_against_measurements": {"summary": "This method failed its check, against internal photoemission from one group on 12 channels and photoemission from seven groups on silicon. Between channels, a change in the insulator's conduction edge over the channel's valence edge was 0.68 eV off (root mean square), where 0.5 was allowed and predicting no change gives 0.70. A change of insulator was 0.69 eV off for electrons, against 0.64, and 0.87 for holes, against 0.92. Without silica, both were about twice as far off as predicting no change. Against internal photoemission, the conduction edges of insulators other than silica lay 0.5 eV too low on silicon, on average, and 0.5 eV too high on germanium. Barriers for holes were 0.7 eV too high on average, and Al₂O₃'s and HfO₂'s on silicon 0.9 to 2.3 eV too high. Nine of the alloy channels weren't compared, SiGe among them. The channel's gap, which the barrier for electrons subtracts, is unchecked, as are the density, the permittivity and the bonds.", "properties": {}}, "caveats": ["By our own rule, a cell is partly crystallised if its cations' strongest Bragg peak is over half a perfect crystal's. Glassy ones have 0.15 to 0.4 of it, and some lie between.", "The hybrid's gaps of these glasses can miss those of real films by about 2 eV either way. Silica's is 9.9 eV against a measured 8.9 (Afanas'ev and Stesmans, 2000)."], "quench_ps": 14.1, "partly_crystallised": false, "density_g_cm3": 3.16, "optical_permittivity_zz": 4.532, "gap_ev": {"r2scan": 2.509, "hse06": 3.512, "dielectric_dependent_pbe0": 4.024, "dielectric_dependent_pbe0_with_vibrations": null}, "cations": {"Si": {"anions_around": 4.083, "median_bond_angstrom": 1.64}, "Ti": {"anions_around": 5.036, "median_bond_angstrom": 1.923}}, "largest_force_left_ev_angstrom": 0.039, "structure_from_learned_potential": {"lattice_angstrom": [[11.433, 0.0, 0.0], [0.0, 11.433, 0.0], [0.0, 0.0, 11.433]], "sites_fractional": [["O", 0.2294, 0.0787, 0.5033], ["O", 0.65, 0.9441, 0.7805], ["O", 0.741, 0.2017, 0.5102], ["Ti", 0.8365, 0.1078, 0.4274], ["O", 0.9718, 0.292, 0.8409], ["Ti", 0.2607, 0.6193, 0.0112], ["Ti", 0.83, 0.225, 0.9221], ["O", 0.8045, 0.5875, 0.3696], ["Ti", 0.1253, 0.8943, 0.2153], ["O", 0.3425, 0.7224, 0.3173], ["O", 0.8991, 0.6246, 0.8867], ["O", 0.3148, 0.5508, 0.1495], ["N", 0.7634, 0.78, 0.214], ["N", 0.6963, 0.4939, 0.5516], ["O", 0.1837, 0.3003, 0.4731], ["Ti", 0.8103, 0.8444, 0.5718], ["Si", 0.9824, 0.3756, 0.7258], ["Ti", 0.3624, 0.2275, 0.9955], ["O", 0.3646, 0.1739, 0.6362], ["Ti", 0.0817, 0.1578, 0.879], ["O", 0.1539, 0.9625, 0.0601], ["Si", 0.9605, 0.6509, 0.0121], ["Si", 0.1039, 0.0164, 0.4806], ["Ti", 0.8077, 0.9295, 0.244], ["O", 0.0312, 0.703, 0.6722], ["N", 0.8768, 0.9483, 0.6898], ["O", 0.0968, 0.9388, 0.3648], ["O", 0.3821, 0.0897, 0.0531], ["Ti", 0.9554, 0.2135, 0.166], ["O", 0.4489, 0.3517, 0.067], ["N", 0.0924, 0.914, 0.5941], ["O", 0.9017, 0.3869, 0.435], ["Si", 0.0101, 0.5004, 0.157], ["O", 0.5308, 0.288, 0.4505], ["N", 0.2488, 0.3421, 0.7297], ["O", 0.0286, 0.3113, 0.6134], ["Ti", 0.6828, 0.1402, 0.1711], ["O", 0.569, 0.2177, 0.2453], ["Si", 0.7834, 0.9794, 0.8065], ["N", 0.8886, 0.5876, 0.1266], ["O", 0.8634, 0.4508, 0.7029], ["Si", 0.3994, 0.848, 0.2882], ["N", 0.8237, 0.1397, 0.2587], ["O", 0.5929, 0.6333, 0.181], ["O", 0.9275, 0.7848, 0.4893], ["Ti", 0.3618, 0.5475, 0.5458], ["Ti", 0.0353, 0.2865, 0.4331], ["Si", 0.6007, 0.2014, 0.541], ["Si", 0.0589, 0.7736, 0.5499], ["N", 0.0952, 0.1224, 0.7163], ["O", 0.2513, 0.5255, 0.8833], ["O", 0.1432, 0.7037, 0.4632], ["Ti", 0.9804, 0.9431, 0.0021], ["O", 0.4297, 0.4274, 0.6172], ["Ti", 0.3224, 0.9204, 0.0474], ["Ti", 0.5015, 0.881, 0.7868], ["O", 0.9975, 0.7847, 0.0098], ["N", 0.9936, 0.121, 0.4742], ["O", 0.7924, 0.6958, 0.6674], ["O", 0.081, 0.5672, 0.0396], ["O", 0.0893, 0.5153, 0.2703], ["O", 0.6153, 0.5298, 0.7622], ["O", 0.835, 0.9311, 0.9294], ["O", 0.2096, 0.2199, 0.9477], ["Ti", 0.4225, 0.2994, 0.7114], ["Si", 0.5695, 0.3362, 0.3254], ["O", 0.0638, 0.4895, 0.7582], ["O", 0.7281, 0.3464, 0.8566], ["O", 0.4913, 0.6442, 0.5402], ["O", 0.2877, 0.5193, 0.4121], ["O", 0.9625, 0.3691, 0.1254], ["Ti", 0.1936, 0.2293, 0.6216], ["O", 0.4027, 0.9166, 0.4252], ["Si", 0.7798, 0.4604, 0.4303], ["O", 0.5344, 0.7235, 0.7697], ["Ti", 0.689, 0.4024, 0.6937], ["O", 0.4455, 0.8373, 0.1355], ["O", 0.4711, 0.2619, 0.872], ["Ti", 0.5928, 0.9183, 0.4487], ["O", 0.419, 0.9143, 0.9135], ["O", 0.0606, 0.2252, 0.2757], ["O", 0.7009, 0.3932, 0.3289], ["O", 0.1298, 0.7436, 0.2209], ["Ti", 0.6031, 0.336, 0.9632], ["O", 0.2584, 0.7715, 0.9995], ["N", 0.7652, 0.9534, 0.4188], ["Ti", 0.3844, 0.0229, 0.5477], ["N", 0.9599, 0.1381, 0.0081], ["Ti", 0.468, 0.5085, 0.132], ["O", 0.2529, 0.5773, 0.6594], ["O", 0.7876, 0.1221, 0.8167], ["O", 0.9547, 0.9435, 0.1739], ["O", 0.2918, 0.93, 0.226], ["O", 0.6132, 0.4897, 0.0036], ["Ti", 0.7579, 0.6202, 0.2231], ["Ti", 0.206, 0.632, 0.3308], ["Ti", 0.6083, 0.7981, 0.137], ["Si", 0.2103, 0.4836, 0.756], ["O", 0.4033, 0.9272, 0.6706], ["Si", 0.0281, 0.9859, 0.7095], ["O", 0.4887, 0.4386, 0.2736], ["N", 0.5479, 0.0627, 0.5201], ["O", 0.6446, 0.8086, 0.5562], ["O", 0.6778, 0.977, 0.1506], ["O", 0.551, 0.8473, 0.3065], ["O", 0.0521, 0.973, 0.8532], ["Ti", 0.9163, 0.6143, 0.732], ["Ti", 0.6233, 0.6348, 0.6211], ["O", 0.6355, 0.752, 0.9839], ["N", 0.5927, 0.2736, 0.6699], ["Ti", 0.5693, 0.6302, 0.9056], ["N", 0.7076, 0.2325, 0.0408], ["O", 0.4347, 0.614, 0.9804]]}, "structure_after_r2scan": {"lattice_angstrom": [[11.241, -0.131, -0.024], [-0.131, 11.349, -0.1], [-0.024, -0.1, 11.609]], "sites_fractional": [["O", 0.2283, 0.0809, 0.5003], ["O", 0.6451, 0.9425, 0.7804], ["O", 0.739, 0.2098, 0.5102], ["Ti", 0.8328, 0.1164, 0.4249], ["O", 0.9758, 0.2962, 0.8401], ["Ti", 0.2624, 0.6159, 0.0148], ["Ti", 0.833, 0.2287, 0.9234], ["O", 0.8052, 0.5867, 0.3705], ["Ti", 0.1227, 0.894, 0.2132], ["O", 0.3431, 0.7194, 0.3098], ["O", 0.901, 0.6283, 0.8881], ["O", 0.3126, 0.5457, 0.1511], ["N", 0.769, 0.7835, 0.2157], ["N", 0.6973, 0.4934, 0.5542], ["O", 0.1879, 0.3041, 0.4756], ["Ti", 0.8114, 0.8448, 0.572], ["Si", 0.9853, 0.3779, 0.7256], ["Ti", 0.3682, 0.2269, 0.9985], ["O", 0.3619, 0.1682, 0.6424], ["Ti", 0.0844, 0.1648, 0.8759], ["O", 0.1582, 0.965, 0.0596], ["Si", 0.9584, 0.6506, 0.0158], ["Si", 0.0997, 0.017, 0.4768], ["Ti", 0.8121, 0.9366, 0.2425], ["O", 0.0335, 0.7035, 0.6691], ["N", 0.8751, 0.9483, 0.6918], ["O", 0.0906, 0.9389, 0.3614], ["O", 0.3915, 0.0882, 0.0531], ["Ti", 0.9592, 0.2065, 0.1642], ["O", 0.4551, 0.3525, 0.069], ["N", 0.0894, 0.916, 0.5894], ["O", 0.9026, 0.3868, 0.4347], ["Si", 0.006, 0.4962, 0.1537], ["O", 0.524, 0.2828, 0.4491], ["N", 0.2463, 0.341, 0.7326], ["O", 0.0292, 0.3126, 0.6136], ["Ti", 0.6794, 0.1412, 0.1671], ["O", 0.5639, 0.2142, 0.2438], ["Si", 0.7814, 0.979, 0.8067], ["N", 0.8839, 0.5828, 0.1254], ["O", 0.8655, 0.4522, 0.7034], ["Si", 0.3995, 0.8484, 0.2865], ["N", 0.821, 0.1426, 0.2569], ["O", 0.5943, 0.6332, 0.1834], ["O", 0.9233, 0.777, 0.4886], ["Ti", 0.3611, 0.5425, 0.5449], ["Ti", 0.0396, 0.2908, 0.4288], ["Si", 0.5968, 0.2024, 0.5405], ["Si", 0.0578, 0.772, 0.5471], ["N", 0.0952, 0.1221, 0.7169], ["O", 0.256, 0.525, 0.8846], ["O", 0.1442, 0.7044, 0.4616], ["Ti", 0.9837, 0.9454, 0.9953], ["O", 0.4265, 0.4212, 0.6133], ["Ti", 0.3228, 0.9214, 0.0478], ["Ti", 0.4934, 0.8772, 0.7841], ["O", 0.9955, 0.7866, 0.0223], ["N", 0.9932, 0.1251, 0.4711], ["O", 0.7916, 0.6987, 0.6723], ["O", 0.0787, 0.5648, 0.0402], ["O", 0.0848, 0.5111, 0.2674], ["O", 0.6155, 0.528, 0.7625], ["O", 0.8358, 0.9284, 0.9252], ["O", 0.2141, 0.2224, 0.9528], ["Ti", 0.4227, 0.2964, 0.713], ["Si", 0.5639, 0.3325, 0.3266], ["O", 0.0667, 0.4946, 0.7595], ["O", 0.7306, 0.3466, 0.8557], ["O", 0.4913, 0.6432, 0.5406], ["O", 0.2828, 0.5189, 0.4115], ["O", 0.959, 0.3618, 0.1208], ["Ti", 0.1903, 0.2295, 0.621], ["O", 0.3985, 0.914, 0.424], ["Si", 0.7793, 0.4601, 0.4318], ["O", 0.5312, 0.7194, 0.7724], ["Ti", 0.6911, 0.403, 0.6946], ["O", 0.4483, 0.8393, 0.135], ["O", 0.4727, 0.2647, 0.8735], ["Ti", 0.5957, 0.9183, 0.4482], ["O", 0.4137, 0.9103, 0.9105], ["O", 0.0649, 0.2286, 0.2735], ["O", 0.6984, 0.3887, 0.333], ["O", 0.1243, 0.7429, 0.2241], ["Ti", 0.6071, 0.3404, 0.9625], ["O", 0.2554, 0.7685, 0.0071], ["N", 0.7672, 0.9587, 0.4183], ["Ti", 0.3799, 0.0171, 0.548], ["N", 0.9643, 0.1373, 0.0019], ["Ti", 0.4689, 0.509, 0.1373], ["O", 0.2592, 0.5783, 0.6624], ["O", 0.7877, 0.1225, 0.8194], ["O", 0.9565, 0.9597, 0.1691], ["O", 0.2918, 0.9297, 0.2259], ["O", 0.619, 0.4954, 0.0011], ["Ti", 0.7587, 0.623, 0.2275], ["Ti", 0.204, 0.6295, 0.3296], ["Ti", 0.6107, 0.8014, 0.1364], ["Si", 0.2144, 0.4858, 0.7576], ["O", 0.3962, 0.9182, 0.6665], ["Si", 0.0287, 0.9842, 0.7085], ["O", 0.4856, 0.4364, 0.2759], ["N", 0.5461, 0.0604, 0.5229], ["O", 0.6464, 0.8081, 0.5538], ["O", 0.6791, 0.9748, 0.1476], ["O", 0.552, 0.8495, 0.3063], ["O", 0.0569, 0.9675, 0.8492], ["Ti", 0.9167, 0.6182, 0.7346], ["Ti", 0.6232, 0.6335, 0.6246], ["O", 0.6407, 0.7527, 0.9872], ["N", 0.5905, 0.2718, 0.6705], ["Ti", 0.5701, 0.631, 0.9081], ["N", 0.7096, 0.2352, 0.0406], ["O", 0.4365, 0.6154, 0.9883]]}, "notes_on_the_results": {"why_null": "Values of dielectric_dependent_pbe0_with_vibrations that aren't known to be sound are left out."}, "run_times": ["r²SCAN and HSE06 on the channel's crystal in our DFT code (8 atoms): 26 s on 16 vCPUs (Intel Xeon).", "melt and quench of the insulator on the channel with PET-MAD, 10 runs (224 atoms): 439 to 985 s each on 16 vCPUs (AMD EPYC, Intel Xeon).", "r²SCAN relaxation of the stack in our DFT code, 10 runs (224 atoms): 109 to 257 s each on 16 vCPUs (AMD EPYC, Intel Xeon).", "melt, quench and vibrations of the glass with PET-MAD, on its energy's gradient, 6 runs (113 atoms): 3,133 to 3,794 s each on 4 vCPUs (AMD EPYC).", "r²SCAN relaxation of the glass in our DFT code, 6 runs (113 atoms): 239 to 993 s each on 16 vCPUs (AMD EPYC, Intel Xeon).", "levels of the glass in our DFT code, once with HSE06 and twice with dielectric-dependent PBE0, 6 runs (113 atoms): 463 to 808 s each on 16 vCPUs (Intel Xeon)."]}